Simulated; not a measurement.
{"series": "Films of melt-quenched TiN between two crystals of MoSi2(110)", "what_changes": "the film's thickness", "about": "These values are gathered from the members' own records, and the series may have further members that aren't given here. A pair of members is compared in the methods that have both. The methods disagree on it if two put it in opposite orders, each by more than any stated margin, and it's otherwise too close to tell if one is within that margin. Signs are counted likewise. A percentage is null where the mean size is within the margin. Agreement between methods doesn't show that they're right.", "quantities": [{"quantity": "the specific resistance at 300 K, in fΩ m²", "methods_and_checks": ["Landauer transmission at zero bias between perfect leads, by plane-wave DFT, with every method on one structure. The value is 1/G − (1/G₁ + 1/G₂)/2, where G₁ and G₂ are the ballistic conductances of the two leads alone. Each quenched film is another random sample. In our first ten, a film's three samples spanned a median 19% in resistance, and 5% (but up to 42%) in rigid work. So a difference of that size between members may be chance, however well the methods agree on it. This method missed its lab check. On sharp joins of 27 pairs of elemental metals, the main method differed from the resistances measured in cold, mostly sputtered multilayers by a factor of 1.8 on average, with 16 too high, and several off by over threefold. A magnet counted by a quarter of the sum of its two spins' resistances. Without the 4 pairs that mix most in those samples the mean factor was 1.6. Where two pairs' measurements differ by over 75%, it ordered them rightly 83% of the time. Through a layer of h-BN it was many orders of magnitude under the one measurement, whose transferred sheet may not have been in clean contact. We found no usable measurement for a conducting liner, a residue or a compound's join."], "members": [{"member": "about 5 Å of melt-quenched TiN", "note": "The film is disordered, apart from any layering: in its most ordered slice of 16 heavy atoms, the strongest Bragg peak off the normal has 0.75 of a lattice's amplitude, against 0.66 for random places. Of its 20 N atoms, the lower lead bonds to 4 and the upper to 6. So its formula is only what was put in, and its own metal has less N to itself than in bulk TiN. In r²SCAN, PBEsol and LAK: a crystal has few channels. Other samples, in r²SCAN: 15.5 (0.12 J/m² higher) and 22.9 (0.20 J/m² higher, and with moments of up to 0.3 μB).", "r²SCAN": 21.0, "PBEsol": 17.6, "LAK": 23.2}, {"member": "about 10 Å of melt-quenched TiN", "note": "The film is disordered, apart from any layering: in its most ordered slice of 16 heavy atoms, the strongest Bragg peak off the normal has 0.80 of a lattice's amplitude, against 0.70 for random places. Of its 40 N atoms, the lower lead bonds to 5 and the upper to 3. In r²SCAN, PBEsol and LAK: a crystal has few channels. Other samples, in r²SCAN: 18.7 (0.15 J/m² higher) and 23.6 (0.41 J/m² higher).", "r²SCAN": 18.8, "PBEsol": 18.7, "LAK": 20.5}], "agreement": {"margin": 0.02, "all methods": {"on_each_member's_sign": {"agree": 2, "disagree": 0}, "on_each_pair's_order": {"agree": 0, "disagree": 1}}, "PBEsol against r²SCAN": {"on_each_member's_sign": {"agree": 2, "disagree": 0}, "on_each_pair's_order": {"agree": 0, "disagree": 1}, "mean_difference": -1.75, "mean_absolute_difference_as_percent_of_the_mean_size": 8.8, "mean_absolute_difference_in_changes_between_members_as_percent_of_their_mean_size": 150.0}, "LAK against r²SCAN": {"on_each_member's_sign": {"agree": 2, "disagree": 0}, "on_each_pair's_order": {"agree": 1, "disagree": 0}, "mean_difference": 1.95, "mean_absolute_difference_as_percent_of_the_mean_size": 9.8, "mean_absolute_difference_in_changes_between_members_as_percent_of_their_mean_size": 22.7}}}, {"quantity": "the least rigid work of separation that was found, in J/m²", "methods_and_checks": ["Plane-wave DFT, at 0 K, with the other methods as single points. Each quenched film is another random sample. In our first ten, a film's three samples spanned a median 19% in resistance, and 5% (but up to 42%) in rigid work. So a difference of that size between members may be chance, however well the methods agree on it. The stack is parted at the weakest rigid cut that was found, which may run through the film, along one of its faces or just inside a lead. The rigid work of separation leaves each half's atoms as they were. Works of adhesion missed our lab check, on 12 similar pairs, nearly all with Cu. Clean cells at 0 K differed from the measurements, most of which were made hot, by 99% of their size on average (10 too high)."], "members": [{"member": "about 5 Å of melt-quenched TiN", "note": "The film is disordered, apart from any layering: in its most ordered slice of 16 heavy atoms, the strongest Bragg peak off the normal has 0.75 of a lattice's amplitude, against 0.66 for random places. Of its 20 N atoms, the lower lead bonds to 4 and the upper to 6. So its formula is only what was put in, and its own metal has less N to itself than in bulk TiN. The cut leaves 20 Ti + 19 N of the film below it and 1 N above. Other samples, in r²SCAN: 3.01 and 2.85.", "r²SCAN": 3.0, "PBEsol": 3.29, "RPBE": 2.44}, {"member": "about 10 Å of melt-quenched TiN", "note": "The film is disordered, apart from any layering: in its most ordered slice of 16 heavy atoms, the strongest Bragg peak off the normal has 0.80 of a lattice's amplitude, against 0.70 for random places. Of its 40 N atoms, the lower lead bonds to 5 and the upper to 3. The cut parts the whole film cleanly from the upper lead. Other samples, in r²SCAN: 3.22 and 3.18.", "r²SCAN": 2.63, "PBEsol": 2.95, "RPBE": 2.22}], "agreement": {"margin": 0.05, "all methods": {"on_each_member's_sign": {"agree": 2, "disagree": 0}, "on_each_pair's_order": {"agree": 1, "disagree": 0}}, "PBEsol against r²SCAN": {"on_each_member's_sign": {"agree": 2, "disagree": 0}, "on_each_pair's_order": {"agree": 1, "disagree": 0}, "mean_difference": 0.305, "mean_absolute_difference_as_percent_of_the_mean_size": 10.8, "mean_absolute_difference_in_changes_between_members_as_percent_of_their_mean_size": 8.1}, "RPBE against r²SCAN": {"on_each_member's_sign": {"agree": 2, "disagree": 0}, "on_each_pair's_order": {"agree": 1, "disagree": 0}, "mean_difference": -0.485, "mean_absolute_difference_as_percent_of_the_mean_size": 17.2, "mean_absolute_difference_in_changes_between_members_as_percent_of_their_mean_size": 40.5}}}]}